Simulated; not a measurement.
{"formula": "SrNi2Fe(PO4)3", "space_group": "Imma", "property": "phonon spectrum", "method": {"name": "harmonic phonons by finite displacements in r²SCAN+U", "program": "The DFT code for the forces and phonopy 4.13 for the interpolation, with our own scripts for the force constants and sums", "known_error": "In our tests of r²SCAN on magnetic insulators, mostly with a U, the highest optical frequency at Γ, without any longitudinal shift, was typically 1% from the measured one and at worst 35% (17 crystals), and the entropy, which lacks the spins' part, up to 22% too low (4)."}, "notes": ["The force constants are from frozen waves at 5 distinct wavevectors, on a superlattice that is at least 13 Å across.", "The LO–TO splitting is from Born charges and ε∞ found by perturbation theory with PBEsol+U, on the crystal as relaxed in PBEsol+U, with a U of 3.5 eV on Fe and 6.2 eV on Ni, so the longitudinal modes and the highest frequency are less sure than the rest.", "The optical frequencies at Γ are without the shift of the longitudinal modes.", "The sums over the modes are given whether or not the crystal survives to each temperature, and leave out anharmonicity, thermal expansion and the spins' part.", "An instability between the calculated wavevectors could be missed, as could a weak one to a uniform strain.", "The Debye temperature is that of a Debye spectrum with the same mean frequency, and can lie far from the usual one, which rests on the sound waves.", "The dispersion's lines are in the reciprocal axes of the conventional cell, and run from Γ up to the wave that doubles the primitive cell. A point with * is interpolated, which is least sure for the lowest branches, and can make a real mode imaginary. At ζ = 0 the longitudinal modes have their shift for that direction. Only the lowest and the highest modes are listed, and … stands for the rest.", "Wavevectors q are in the reciprocal axes of the conventional cell. After ≡ comes the shortest equivalent one.", "The remaining notes are on the crystal's structure and ground state.", "In our tests on oxides, the gap in r²SCAN with a U missed measured ones by 0.5 eV on average, and was about as often too wide as too narrow.", "r²SCAN+U can choose the wrong magnetic order, or give one to a crystal that really has none."], "structure": {"cell": {"a": 10.401, "b": 13.163, "c": 6.519}, "sites": [["Sr", "4e", 0, 0.25, 0.4086], ["Ni", "8g", 0.25, 0.6335, 0.25], ["Fe", "4a", 0, 0, 0], ["P", "4e", 0, 0.25, 0.9135], ["P", "8g", 0.25, 0.0714, 0.25], ["O", "8h", 0, 0.1558, 0.0505], ["O", "8i", 0.118, 0.25, 0.7682], ["O", "16j", 0.1383, 0.0066, 0.7935], ["O", "16j", 0.2112, 0.1356, 0.4339]], "relaxed_in": "r²SCAN+U (U = 2.4 eV on Ni and 2.5 eV on Fe)", "starting_structure": "a calculated one from the Materials Project"}, "values": {"has_imaginary_modes": false, "highest_frequency_cm-1": 1178, "optical_frequencies_at_gamma_cm-1": [87, 95, 103, 106, 106, 111, 129, 134, 135, 141, 150, 150, 153, 159, 165, 175, 177, 183, 189, 197, 200, 205, 224, 225, 226, 226, 232, 236, 238, 240, 241, 241, 245, 250, 257, 257, 264, 272, 273, 279, 284, 284, 287, 288, 292, 292, 293, 302, 304, 308, 312, 319, 325, 374, 383, 401, 416, 425, 433, 436, 443, 447, 462, 463, 465, 484, 485, 492, 495, 513, 521, 532, 538, 557, 557, 562, 576, 579, 581, 590, 597, 617, 619, 640, 650, 650, 662, 865, 875, 885, 924, 928, 931, 948, 952, 962, 973, 977, 997, 1025, 1039, 1046, 1049, 1071, 1084, 1092, 1094, 1097, 1107, 1109, 1115], "highest_longitudinal_frequency_at_gamma_cm-1": 1172, "frequencies_at_zone_boundary_cm-1": {"q = (1/2, 1/2, 0)": [70, 70, 77, 77, 98, 98, 113, 113, 118, 118, 139, 139, 142, 142, 146, 146, 165, 165, 179, 179, 189, 189, 200, 200, 204, 204, 222, 222, 228, 228, 234, 234, 237, 237, 248, 248, 254, 254, 262, 262, 267, 267, 278, 278, 287, 287, 293, 293, 298, 298, 304, 304, 317, 317, 325, 325, 389, 389, 400, 400, 432, 432, 449, 449, 459, 459, 465, 465, 482, 482, 495, 495, 517, 517, 541, 541, 559, 559, 568, 568, 580, 580, 597, 597, 619, 619, 649, 649, 658, 658, 875, 875, 915, 915, 931, 931, 953, 953, 967, 967, 999, 999, 1033, 1033, 1051, 1051, 1087, 1087, 1094, 1094, 1107, 1107, 1120, 1120], "q = (0, 0, 1) ≡ (0, 1, 0)": [78, 78, 85, 89, 90, 96, 104, 108, 109, 116, 119, 126, 130, 151, 158, 159, 170, 171, 181, 187, 191, 193, 196, 208, 212, 218, 218, 223, 224, 227, 228, 230, 232, 235, 239, 242, 243, 255, 261, 262, 268, 270, 270, 275, 284, 287, 288, 292, 292, 296, 298, 302, 315, 324, 346, 352, 378, 379, 406, 418, 424, 427, 436, 448, 450, 459, 463, 472, 476, 480, 489, 503, 515, 516, 533, 550, 556, 561, 566, 569, 579, 582, 594, 605, 615, 624, 632, 655, 661, 669, 865, 875, 885, 921, 932, 938, 947, 956, 973, 977, 982, 1010, 1035, 1046, 1049, 1064, 1068, 1078, 1084, 1093, 1097, 1122, 1123, 1133], "q = (1/2, 0, 1/2)": [78, 87, 96, 98, 98, 101, 118, 133, 139, 142, 152, 155, 157, 164, 165, 166, 168, 169, 171, 175, 181, 182, 183, 185, 196, 203, 204, 213, 221, 227, 227, 233, 233, 238, 242, 246, 256, 256, 257, 261, 265, 272, 278, 279, 282, 285, 287, 288, 290, 298, 311, 312, 312, 314, 321, 340, 404, 404, 417, 417, 419, 422, 430, 434, 450, 452, 457, 461, 474, 474, 488, 489, 533, 537, 547, 553, 556, 558, 558, 565, 572, 574, 594, 595, 626, 636, 642, 648, 655, 662, 880, 880, 899, 911, 929, 935, 946, 951, 965, 967, 994, 997, 1028, 1033, 1040, 1051, 1059, 1066, 1083, 1097, 1108, 1126, 1160, 1162], "q = (0, 1/2, 1/2)": [85, 85, 89, 95, 113, 115, 128, 135, 137, 137, 146, 150, 150, 153, 162, 166, 167, 171, 172, 173, 177, 181, 186, 187, 196, 196, 205, 211, 218, 224, 231, 232, 241, 242, 242, 247, 254, 255, 258, 260, 270, 275, 279, 280, 284, 286, 286, 293, 295, 300, 304, 305, 307, 314, 325, 331, 400, 404, 417, 418, 421, 424, 433, 441, 449, 451, 454, 465, 471, 477, 487, 489, 530, 539, 550, 553, 555, 560, 560, 563, 571, 572, 591, 600, 631, 633, 646, 650, 651, 659, 870, 870, 914, 918, 924, 928, 950, 953, 964, 971, 977, 1009, 1027, 1035, 1039, 1044, 1059, 1068, 1092, 1103, 1106, 1123, 1145, 1177]}, "dispersion_cm-1": {"(ζ, 0, 0)": {"ζ = 0": [0, 0, 0, 87, 95, 103, 107, 111, 111, 129, 134, 137, 141, 150, 150, 153, 159, "…", 1094, 1097, 1109, 1115, 1116], "ζ = 1/2*": [57, 60, 90, 91, 93, 96, 101, 101, 125, 127, 134, 136, 138, 138, 146, 160, "…", 1093, 1098, 1116, 1120, 1123], "ζ = 1": [78, 78, 85, 89, 90, 96, 104, 108, 109, 116, 119, 126, 130, 151, 158, "…", 1093, 1097, 1122, 1123, 1133]}, "(0, ζ, 0)": {"ζ = 0": [0, 0, 0, 87, 95, 103, 106, 111, 117, 129, 134, 135, 141, 150, 150, 153, 159, "…", 1097, 1107, 1109, 1115, 1136], "ζ = 1/2*": [43, 46, 85, 87, 90, 104, 107, 110, 114, 121, 129, 131, 135, 139, 143, "…", 1101, 1104, 1109, 1117, 1136], "ζ = 1": [78, 78, 85, 89, 90, 96, 104, 108, 109, 116, 119, 126, 130, 151, 158, "…", 1093, 1097, 1122, 1123, 1133]}, "(0, 0, ζ)": {"ζ = 0": [0, 0, 0, 87, 95, 103, 106, 107, 111, 129, 135, 137, 141, 150, 150, 153, 159, "…", 1094, 1097, 1107, 1115, 1172], "ζ = 1/2*": [76, 85, 89, 96, 112, 124, 124, 132, 134, 138, 142, 142, 153, 156, 161, "…", 1098, 1106, 1130, 1145, 1177], "ζ = 1": [78, 78, 85, 89, 90, 96, 104, 108, 109, 116, 119, 126, 130, 151, 158, "…", 1093, 1097, 1122, 1123, 1133]}}, "density_of_states": {"bin_width_cm-1": 100, "percent_of_modes": [4, 17, 22, 7, 13, 10, 6, 0, 2, 8, 8, 3]}, "mean_frequency_cm-1": 472, "mean_frequency_by_element_cm-1": {"Sr": 121, "Ni": 220, "Fe": 260, "P": 639, "O": 519}, "debye_temperature_of_the_mean_frequency_K": 905, "widest_gap_cm-1": 196, "branch_groups": [{"branches": 56, "range_cm-1": [0, 362], "kinetic_energy_percent": {"O": 49, "Ni": 20, "Sr": 11, "P": 11}}, {"branches": 16, "range_cm-1": [374, 503], "kinetic_energy_percent": {"O": 88}}, {"branches": 10, "range_cm-1": [513, 582], "kinetic_energy_percent": {"O": 77, "P": 21}}, {"branches": 8, "range_cm-1": [590, 669], "kinetic_energy_percent": {"O": 77, "P": 20}}, {"branches": 6, "range_cm-1": [865, 938], "kinetic_energy_percent": {"O": 75, "P": 25}}, {"branches": 18, "range_cm-1": [946, 1178], "kinetic_energy_percent": {"O": 67, "P": 33}}], "zero_point_energy_meV_per_atom": 87.8, "vibrational_free_energy_meV_per_atom": {"50 K": 88, "100 K": 87, "200 K": 79, "298 K": 66, "600 K": -7, "1000 K": -156}, "vibrational_entropy_J_per_K_mol_atoms": {"50 K": 0.8, "100 K": 3.5, "200 K": 10.2, "298 K": 16.1, "600 K": 29.7, "1000 K": 41.4}, "isochoric_heat_capacity_J_per_K_mol_atoms": {"50 K": 2.0, "100 K": 6.5, "200 K": 12.9, "298 K": 16.7, "600 K": 21.8, "1000 K": 23.7}, "isochoric_specific_heat_at_298_K_J_per_g_K": 0.58, "mean_on_site_force_constant_N_per_m": {"Sr": 91, "Ni": 201, "Fe": 274, "P": 984, "O": 339}, "rms_displacement_along_one_axis_at_298_K_Å": {"Sr": 0.089, "Ni": 0.07, "Fe": 0.064, "P": 0.062, "O": 0.08}, "rms_displacement_along_one_axis_at_0_K_Å": {"Sr": 0.042, "Ni": 0.04, "Fe": 0.038, "P": 0.038, "O": 0.055}, "rms_displacement_by_axis_at_298_K_Å": {"Sr": {"a": 0.091, "b": 0.101, "c": 0.072}, "Ni": {"a": 0.069, "b": 0.064, "c": 0.076}, "Fe": {"a": 0.056, "b": 0.069, "c": 0.066}, "P": {"a": 0.064, "b": 0.061, "c": 0.061}, "O": {"a": 0.083, "b": 0.079, "c": 0.079}}}, "ground_state": {"method": "r²SCAN+U", "program": "dft", "energy_above_hull_meV_per_atom": 0, "magnetic_order": "antiferromagnetic"}, "notes_on_the_results": {"notes": ["The zone's boundary is listed only where a wave doubles the cell. The softest mode there has 30% of its kinetic energy on O, 27% on Sr, 23% on Ni and 14% on P, and moves the atoms mostly along c. Sr moves furthest.", "The forces are those of its calculated antiferromagnetic order at 0 K."]}, "run_times": {"this_property": ["r²SCAN+U single point, 147 runs (spin-polarised): from 2.3 min (76 atoms, 32 k-points) to 12 min (152 atoms, 16 k-points) on 16 vCPUs (AMD EPYC), summing to 15 h.", "PBEsol+U single point, 2 runs (76 atoms, spin-polarised): 38 s (12 k-points) and 71 s (54 k-points) on 16 vCPUs (AMD EPYC).", "PBEsol+U relaxation (76 atoms, 12 k-points, spin-polarised, 5 steps): 28 s on 16 vCPUs (AMD EPYC).", "PBEsol+U single point with band energies, 2 runs (76 atoms, 54 k-points, spin-polarised): 62 s (bands at 14 k-points) and 1.7 min (bands at 40 k-points) on 16 vCPUs (AMD EPYC).", "PBEsol+U DFPT permittivity and Born charges with their ground state (76 atoms, 16 k-points, 16-point k-mesh for the field's response in a reduced basis, spin-polarised): 19 min on 32 vCPUs (AMD EPYC).", "phonopy, phonon spectrum and thermal properties from given force constants (38 atoms): 18 s on 4 vCPUs (AMD EPYC).", "phonopy, phonon density of states from given force constants (38 atoms): 9 s on 4 vCPUs (AMD EPYC).", "phonopy, phonon dispersion from given force constants (38 atoms): 4 s on 4 vCPUs (AMD EPYC).", "Together these used 256 vCPU-hours."]}}